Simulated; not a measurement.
{"formula": "CrOF3", "space_group": "P4_1", "property": "dielectric response", "method": {"name": "r²SCAN+U (U = 1 eV on Cr) finite displacements for the vibrations and the Born charges, by forces and Berry phases, and HSE06 perturbation theory for the electronic permittivity, at 0 K, in its magnetic order", "program": "dft", "known_error": "In our tests of this method on magnetic insulators in which HSE06 gave a value, most of them with a U, the electronic permittivity was typically 5% from the measured one (12 crystals, whose mean errors reached 10%), and the static one typically 7% (15, many measured at room temperature, whose mean errors reached 21%)."}, "notes": ["Perturbation theory here doesn't take r²SCAN with spin, so the electronic permittivity is HSE06's, on the same structure.", "The indices and the reflectance, at normal incidence, hold well below the gap and above the vibrations, and the polarisability is by Clausius and Mossotti's relation. A single permittivity is a mean over directions, and the single index and the reflectance follow from the mean electronic permittivity. The principal indices are listed lowest first, and the birefringence is their spread.", "Tensors have x along a and y in the plane of a and b, and a Born tensor is that of the atom at its site's listed position, with a row for each direction of the field. An element's sites are numbered in the structure's order.", "The listed frequencies are harmonic, at Γ and transverse, with each degenerate set given once. Stability away from Γ wasn't calculated.", "The static permittivity is for a cell that keeps its shape, so it leaves out any part from a piezoelectric strain.", "The remaining notes are on the crystal's structure and ground state.", "In our tests on five chlorides and bromides, the gap in r²SCAN with a U was up to 1.5 eV too narrow. We have tested no fluoride, whose gap may be several eV too narrow.", "r²SCAN+U can choose the wrong magnetic order, or give one to a crystal that really has none."], "caution": "Some of these results are doubtful; see the notes after them.", "values": {"static_permittivity": 6.26, "electronic_permittivity": 2.81, "ionic_permittivity": 3.46, "refractive_index": 1.67, "principal_refractive_indices": [1.668, 1.668, 1.689], "birefringence": 0.021, "reflectance_below_the_gap": 0.064, "electronic_polarisability_Å3_per_formula_unit": 5.28, "static_permittivity_tensor": [[5.57, 0, 0], [0, 5.57, 0], [0, 0, 7.65]], "electronic_permittivity_tensor": [[2.78, 0, 0], [0, 2.78, 0], [0, 0, 2.85]], "born_charges_e": [{"site": "Cr", "mean": 3.73, "tensor": [[3.47, 0.31, -0.58], [0.16, 3.81, -0.1], [-0.27, 0.54, 3.9]]}, {"site": "O", "mean": -0.42, "tensor": [[-0.72, -0.02, 0.27], [0.01, -0.18, -0.03], [0.29, 0.04, -0.34]]}, {"site": "F1", "mean": -1.21, "tensor": [[-1.43, -0.63, -0.82], [-0.61, -0.89, -0.64], [-0.92, -0.57, -1.3]]}, {"site": "F2", "mean": -0.93, "tensor": [[-0.41, -0.06, 0.01], [-0.01, -1.23, -0.64], [-0.03, -0.75, -1.15]]}, {"site": "F3", "mean": -1.18, "tensor": [[-1.07, -0.56, 0.64], [-0.52, -1.35, 0.65], [0.53, 0.68, -1.11]]}], "infrared_active_frequencies_cm-1": [65, 89, 97, 136, 147, 150, 188, 192, 212, 233, 267, 268, 291, 295, 338, 346, 351, 360, 393, 409, 450, 501, 583, 617, 698, 732, 1085, 1088], "permittivity_that_each_adds": [0.59, 0.04, 0.02, 0.28, 0.2, 0.08, 0.01, 0.17, 0.14, 0.09, 0.14, 0.2, 0.13, 0.0, 0.08, 0.02, 0.0, 0.01, 0.07, 0.0, 0.15, 0.3, 0.2, 0.36, 0.09, 0.04, 0.01, 0.02], "other_optical_frequencies_cm-1": [21, 107, 108, 177, 181, 215, 278, 317, 346, 366, 376, 525, 617, 706, 1083], "highest_polar_longitudinal_frequency_cm-1": 1096}, "structure": {"cell": {"a": 5.152, "c": 8.871}, "sites": [["Cr", "4a", 0.0713, 0.3883, 0], ["O", "4a", 0.1827, 0.5792, 0.4143], ["F", "4a", 0.0651, 0.8183, 0.6621], ["F", "4a", 0.0771, 0.6489, 0.1241], ["F", "4a", 0.2944, 0.5554, 0.8768]], "relaxed_in": "r²SCAN+U (U = 1 eV on Cr)", "starting_structure": "a calculated one from the Materials Project"}, "ground_state": {"method": "r²SCAN+U", "program": "dft", "energy_above_hull_meV_per_atom": 165, "magnetic_order": "ferromagnetic"}, "notes_on_the_results": {"notes": ["Of the 3.46 that the ions add to the mean permittivity, 0.59 comes from the vibration at 65 cm⁻¹ (kinetic energy 47% F, 35% Cr and 18% O), 0.36 from that at 617 cm⁻¹ (70% F and 29% Cr) and 0.30 from that at 501 cm⁻¹ (84% F and 15% Cr). The polar vibrations' mean frequency, weighted by what each adds and taken over inverse squares, is 133 cm⁻¹.", "The lowest optical vibration's kinetic energy is 45% F, 29% O and 26% Cr, and the highest one's 76% O and 24% Cr.", "The lowest vibration at Γ, at 21 cm⁻¹, is too near zero to tell whether the crystal would distort.", "The stiffness against its softest strain is too small, or too uncertain, to tell whether the structure is mechanically stable.", "For comparison, the crystal was relaxed again and calculated wholly in PBEsol, with a U of 2.8 eV on Cr. Its volume there is 3.2% larger. That gives a mean electronic permittivity of 3.18 and a static one of 6.66, with the lowest vibration at 24 cm⁻¹. That relaxation, and any run in PBEsol with phonons or Berry phases, count in this record's times, but not in its values."]}, "run_times": {"this_property": ["r²SCAN+U finite-difference Γ-point phonons with their ground state (20 atoms, 64 k-points, spin-polarised): 15 min on 16 vCPUs (AMD EPYC).", "r²SCAN+U single point with Berry-phase polarisation, 31 runs (20 atoms, 144 k-points, spin-polarised): 70 s to 2.9 min each on 16 vCPUs (AMD EPYC), summing to 65 min.", "HSE06 single point (20 atoms, 16 k-points, spin-polarised): 2.7 min on 16 vCPUs (AMD EPYC).", "HSE06 DFPT permittivity and Born charges with their ground state (20 atoms, 16 k-points, spin-polarised): 14 min on 16 vCPUs (AMD EPYC).", "PBEsol+U single point, 5 runs (20 atoms, spin-polarised): from 16 s (36 k-points, light settings) to 47 s (150 k-points) on 4 vCPUs (AMD EPYC), summing to 2.4 min.", "PBEsol+U search for the lowest filling of the orbitals, 2 runs (20 atoms, 18 k-points, spin-polarised, light settings): 11 to 42 s each on 4 vCPUs (AMD EPYC).", "PBEsol+U relaxation (20 atoms, 75 k-points, spin-polarised, 7 steps): 26 s on 16 vCPUs (AMD EPYC).", "PBEsol+U single point with band energies, 2 runs (20 atoms, 150 k-points, spin-polarised): 17 s (bands at 18 k-points) and 24 s (bands at 56 k-points) on 16 vCPUs (AMD EPYC).", "PBEsol+U DFPT Γ-point phonons, permittivity and Born charges with their ground state (20 atoms, 75 k-points, 144-point k-mesh for the field's response in a reduced basis, spin-polarised): 17 min on 16 vCPUs (AMD EPYC).", "Together these used 31 vCPU-hours."]}}